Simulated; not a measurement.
{"formula": "Ba3Zn2In", "space_group": "P4/mmm", "property": "orbital make-up of the electronic states", "method": {"name": "r²SCAN, with Löwdin's projections of the states", "program": "our DFT code", "known_error": "In our tests on 61 crystals, our DFT code and VASP agreed within 0.05 eV on a centre and 1 point on a share nine times in ten, but another choice of orbitals often changes a share by 10 to 60% of itself, and typically moves a centre by 0.1 eV, or by 0.3 for an early metal's d and 0.7 for a metal's p."}, "notes": ["Our DFT code projects the states on free atoms' orbitals, made orthogonal by Löwdin's method, and our own script averages over energy, so counts and shares are approximate.", "A shell's centre is the mean energy of the middle 80% of its filled states, over all its element's atoms, and its marks are the means around their 10% and 90% points. Its count includes its share of the bonds, so a formally empty shell has one too.", "In our tests against measurement (in arXiv:1505.05245 and arXiv:2007.11150), r²SCAN put the d states of Zn and Cd 1.6 to 3.2 eV too high.", "Energies are from the Fermi level, and states are counted down to −17 eV. A shell may have gaps between its marks, so its centre is a mean and needn't be a level. Weight in a distant band can pull a mark far out, and the centre too.", "Densities of states are of both spins, and are converged to about 5%, except beside narrow peaks and in dips. Those at the Fermi level are averaged over about 0.1 eV, so beside a steep edge they take in its tail.", "The rest of the states lies in shells that aren't named, such as most elements' outer s, or in no orbital, as between the atoms. Most metals' empty p shells aren't projected on, so their neighbours' counts and shares take in part of that weight.", "The empty d shell of Ba is projected on for the shares, and not for the counts.", "The d shell of Ba is wide enough to take in part of the neighbours' states, so its weight at the Fermi level can be too high.", "These states are calculated without spin–orbit coupling, which would split Ba 5p and In 5p."], "values": {"filled_shells": {"Ba 5p": {"electrons_per_atom": 6.0, "centre_eV": -14.11, "lower_mark_eV": -14.4, "upper_mark_eV": -13.8}, "Zn 3d": {"electrons_per_atom": 10.0, "centre_eV": -7.28, "lower_mark_eV": -7.3, "upper_mark_eV": -7.2}, "In 5s": {"electrons_per_atom": 1.7, "centre_eV": -4.95, "lower_mark_eV": -5.7, "upper_mark_eV": -3.3}, "In 5p": {"electrons_per_atom": 2.7, "centre_eV": -0.97, "lower_mark_eV": -5.0, "upper_mark_eV": -0.3}}, "states_at_the_fermi_level_per_eV_per_atom": 0.68, "mean_states_per_eV_per_atom_in_ranges_from_the_fermi_level": {"−1.5 to 0 eV": 0.73, "−0.3 to 0 eV": 0.69, "0 to 0.3 eV": 0.73, "0 to 1.5 eV": 0.68}, "shares_at_the_fermi_level_percent": {"Ba 5d": 55, "In 5p": 18, "In 5s": 1, "the rest": 26}, "states_at_the_fermi_level_per_eV_per_atom_of_its_element": {"Ba 5d": 0.75, "Zn 3d": 0.004, "In 5s": 0.048, "In 5p": 0.74}}, "structure": {"cell": {"a": 4.139, "c": 12.447}, "sites": [["Ba", "1a", 0, 0, 0], ["Ba", "2g", 0, 0, 0.3249], ["Zn", "2h", 0.5, 0.5, 0.1634], ["In", "1d", 0.5, 0.5, 0.5]], "relaxed_in": "r²SCAN", "starting_structure": "a calculated one from the Alexandria database"}, "ground_state": {"method": "r²SCAN", "program": "our DFT code", "energy_above_hull_meV_per_atom": 56, "magnetic_order": "none"}, "notes_on_the_results": {"notes": ["Within 1.5 eV of the Fermi level the density of states, per eV and atom and averaged over about 0.1 eV, is highest (1.04) at −0.45 eV. It stays above half of that from −1.33 to +1.08 eV. Within 1.5 eV of the Fermi level it is lowest (0.23) at the lower end of that range."]}, "run_times": {"this_property": ["Our DFT code, r²SCAN single point with density of states, 2 runs (6 atoms, 243 k-points, 1,536-point k-mesh for the density of states): 42 to 47 s each on 4 vCPUs (AMD EPYC).", "Of these, the runs added for the analysis of the shells (methods run: r²SCAN) used 3.1 vCPU-minutes.", "Of these, the runs added for the analysis of the Fermi level (methods run: r²SCAN) used 2.8 vCPU-minutes.", "A calculation may also rest on runs that weren't added for it."]}}